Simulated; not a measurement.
{"formula": "Y6SeO12", "space_group": "R-3", "property": "electric field gradients and quadrupole couplings", "method": {"name": "r²SCAN", "program": "dft", "known_error": "In our tests on 74 crystals, 83 quadrupole couplings of various elements lay typically 10% from the measured ones, and within 25% four times in five, though small ones can be far off."}, "notes": ["The gradients are for atoms at rest. Vzz is the tensor's principal value of largest size. A coupling is the size of eQVzz/h, for the isotope's tabulated quadrupole moment Q (Stone, IAEA, INDC(NDS)-0833, 2021). A site's number counts its element's sites in the structure's order.", "The remaining notes are on the crystal's structure and ground state.", "The gap in r²SCAN is typically 20 to 30% too narrow, by our tests."], "caution": "Some of these results are doubtful; see the notes after them.", "structure": {"cell": {"a": 9.664, "c": 9.29}, "sites": [["Y", "18f", 0.045, 0.2554, 0.6456], ["Se", "3a", 0, 0, 0], ["O", "18f", 0.0337, 0.2266, 0.4033], ["O", "18f", 0.0436, 0.1772, 0.8925]], "relaxed_in": "r²SCAN", "starting_structure": "a guess, made by putting other elements into another crystal's structure, and relaxing or resizing it with learned potentials"}, "values": {"sites": {"Y": {"Vzz_1e21_V_per_m2": -14.6, "asymmetry": 0.36}, "Se": {"Vzz_1e21_V_per_m2": 0.065, "asymmetry": 0.0}, "O1": {"Vzz_1e21_V_per_m2": 2.68, "asymmetry": 0.87, "Vzz_axis": "at 83° to its shortest bond (to Y)", "isotope": "17O", "quadrupole_coupling_size_MHz": 1.66, "highest_NQR_line_MHz": 0.449}, "O2": {"Vzz_1e21_V_per_m2": 15.2, "asymmetry": 0.05, "Vzz_axis": "towards a neighbouring Se", "isotope": "17O", "quadrupole_coupling_size_MHz": 9.38, "highest_NQR_line_MHz": 2.81}}}, "ground_state": {"method": "r²SCAN", "program": "dft", "energy_above_hull_meV_per_atom": 8, "magnetic_order": "none"}, "notes_on_the_results": {"notes": ["By Löwdin's projections, O1's p orbital along the axis of Vzz holds 1.65 electrons, and the two across it 1.68 each on average; O2's p orbital along the axis of Vzz holds 1.40 electrons, and the two across it 1.79 each on average. These counts move charge from anions to cations, so they compare only between sites with like neighbours, and to about 0.03 electron. In our tests such counts followed large changes of a gradient, but not always those of about 10%.", "Where the asymmetry is near 1, Vzz's sign and axis say little."]}, "run_times": {"this_property": ["r²SCAN single point with electric field gradients (19 atoms, 160 k-points): 17 s on 4 vCPUs (AMD EPYC).", "r²SCAN single point (19 atoms, 160 k-points): 21 s on 4 vCPUs (AMD EPYC).", "Together these used 2.5 vCPU-minutes."]}}